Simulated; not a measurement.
{"formula": "SrAg10In2", "space_group": "Fmmm", "property": "electric field gradients and quadrupole couplings", "method": {"name": "r²SCAN", "program": "dft", "known_error": "In our tests on 74 crystals, 83 quadrupole couplings of various elements lay typically 10% from the measured ones, and within 25% four times in five, though small ones can be far off."}, "notes": ["The gradients are for atoms at rest. Vzz is the tensor's principal value of largest size. A coupling is the size of eQVzz/h, for the isotope's tabulated quadrupole moment Q (Stone, IAEA, INDC(NDS)-0833, 2021). A site's number counts its element's sites in the structure's order.", "Spin–orbit coupling is left out, which can move the gradients at and beside In. In our tests it moved some heavy elements' by next to nothing, and Bi's in Bi₂Se₃ by over half."], "caution": "Some of these results are doubtful; see the notes after them.", "values": {"sites": {"Sr": {"Vzz_1e21_V_per_m2": null}, "Ag1": {"Vzz_1e21_V_per_m2": 7.91, "asymmetry": 0.67}, "Ag2": {"Vzz_1e21_V_per_m2": -6.02, "asymmetry": 0.07}, "Ag3": {"Vzz_1e21_V_per_m2": 3.61, "asymmetry": 0.79}, "In": {"Vzz_1e21_V_per_m2": -4.28, "asymmetry": 0.64, "Vzz_axis": "at 64° to its shortest bond (to In)", "isotope": "115In", "quadrupole_coupling_size_MHz": 80.0, "highest_NQR_line_MHz": 12.9}}}, "structure": {"cell": {"a": 5.616, "b": 13.329, "c": 14.004}, "sites": [["Sr", "4a", 0, 0, 0], ["Ag", "8e", 0.25, 0.25, 0], ["Ag", "16m", 0, 0.1105, 0.3923], ["Ag", "16m", 0, 0.1817, 0.1723], ["In", "8d", 0.25, 0, 0.25]], "relaxed_in": "r²SCAN", "starting_structure": "a calculated one from the Alexandria database"}, "ground_state": {"method": "r²SCAN", "program": "dft", "energy_above_hull_meV_per_atom": 62, "magnetic_order": "none"}, "notes_on_the_results": {"notes": ["In 10²¹ V/m², Vzz comes out as +0.03 (asymmetry 0.70) at Sr. That isn't given as a value, since it changes much with the k-points.", "At In, a coarser mesh of k-points changes the gradient by 10%.", "By Löwdin's projections, In's p orbital along the axis of Vzz holds 0.93 electrons, and the two across it 0.87 each on average. These counts move charge from anions to cations, so they compare only between sites with like neighbours, and to about 0.03 electron. In our tests an imbalance of under 0.2 electron followed the gradient poorly.", "At Ag1, Ag2 and Ag3, a coarser mesh of k-points may change the gradient by up to a quarter, or by 0.04 × 10²¹ V/m² where it is small."]}, "run_times": {"this_property": ["r²SCAN single point with electric field gradients, 2 runs (13 atoms): 27 s (375 k-points) and 53 s (768 k-points) on 16 vCPUs (Intel Xeon).", "r²SCAN single point (13 atoms, 375 k-points): 29 s on 16 vCPUs (Intel Xeon).", "Together these used 29 vCPU-minutes."]}}